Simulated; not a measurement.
{"material": "amorphous Si₆₀Y₄₀ oxide", "family": "silicate glasses and oxynitrides", "design": {"base": "Si", "second": "Y", "second_percent": 40, "third": null, "third_percent": 0, "fourth": null, "fourth_percent": 0, "nitrogen": 0}, "nominal_atomic_percent": {"O": 64.29, "Si": 21.43, "Y": 14.29}, "method": "The learned potential PET-MAD-S 1.6 cooled 6 melts of about 98 atoms (starting temperature 3900 to 4400 K) at 87 to 97 K/ps, with its pressure corrected to DFT's, to 45% of their starting temperature, and then to 300 K in a few ps. r²SCAN+rVV10 then relaxed each glass's atoms and volume at 0 K. Springs kept the hot anions from pairing. So fast a quench leaves more disorder than a real glass has, and the composition may really crystallise or unmix. VASP then calculated the cells in r²SCAN+rVV10 at one k-point, without spin. A cell counts as relaxed if no force is over 0.15 eV/Å. A learned potential proposes how the ions follow a strain or a field, and directions in which it slides are pinned. That can leave one cell's modulus a fifth too high. The moduli are Voigt's averages, an upper bound. Neighbours are counted within 1.32 times the cation's usual distance to its three nearest anions, and their means are over the cations. The mean bond length averages each kind of bond's median. The formation energy is from the elements' crystals and molecules, whose runs had their own cutoff and k-meshes, with no correction. The electrons' responses are plain r²SCAN's. The spectrum is of independent electrons on a finer mesh, with the empty bands raised by HSE06's shift. Tauc's line is fitted where α is 30,000 to 200,000 per cm, and no gap is given where it ends well below the cells' lowest transitions. The index is at 633 nm, from ε∞ in a finite field, with that spectrum's dispersion.", "check_against_measurements": {"summary": "Against measurements on dense films and bulk glasses of oxides and oxynitrides, this method's mean error, and its root-mean-square error in a change, were: density 1% low and 5% (45 cases); Young's modulus 18% low and 21% (29 cases); index 1% high and 3% (34 cases); dielectric constant κ 3% low and 37% (76 cases); Tauc gap 13% low and 23% (31 cases, and 1 with no value). Over amorphous materials of all sorts, they were 1% high and 2% for 50 bond lengths, and 1% high and 13% for 53 coordination numbers. No formation energy or thermal conductivity was compared.", "properties": {"density": {"bar": "met", "least_change_taken_as_resolved": "12%"}, "Young's modulus": {"bar": "missed, with an error in a change of 21% (23% among films), against a bar of 11% and 64% for predicting no change", "least_change_taken_as_resolved": "26%"}, "refractive index": {"bar": "missed, with an error in a change of 4.1% among films, against a bar of 3.5% and 19% for predicting no change", "least_change_taken_as_resolved": "7%"}, "dielectric constant κ": {"bar": "missed, with an error in a change of 37% (45% among films), against a bar of 15% and 90% for predicting no change", "least_change_taken_as_resolved": "45%"}, "Tauc gap": {"bar": "missed, with an error in a change of 23%, against a bar of 9% and 39% for predicting no change", "least_change_taken_as_resolved": "26%"}, "mean bond length": {"bar": "missed, with an error in a change of 2.7% among films, against a bar of 2% and 22% for predicting no change", "least_change_taken_as_resolved": "4%"}, "mean coordination number": {"bar": "missed, with an error in a change of 13% (15% among films), against a bar of 10% and 69% for predicting no change", "least_change_taken_as_resolved": "17%"}}}, "density_g_per_cm3": {"mean": 3.589, "standard_error": 0.036, "cells": 6}, "youngs_modulus_gpa": {"mean": 80.892, "standard_error": 6.534, "cells": 5}, "refractive_index": {"mean": 1.704, "standard_error": 0.006, "cells": 4}, "static_dielectric_constant": {"mean": 9.668, "standard_error": 0.375, "cells": 4}, "tauc_gap_ev": {"mean": 6.388, "standard_error": 0.067, "cells": 4}, "mean_coordination": {"mean": 4.967, "standard_error": 0.041, "cells": 6}, "mean_bond_length_angstrom": {"mean": 1.985, "standard_error": 0.008, "cells": 6}, "formation_energy_ev_per_atom": {"mean": -3.326, "standard_error": 0.005, "cells": 6}, "reuss_lower_bound_on_youngs_modulus_gpa": 66.164, "neighbours": {"O": {"Si": {"number": 1.336, "median_distance_angstrom": 1.629}, "Y": {"number": 1.423, "median_distance_angstrom": 2.32}}, "Si": {"O": {"number": 4.008, "median_distance_angstrom": 1.629}}, "Y": {"O": {"number": 6.405, "median_distance_angstrom": 2.32}}}, "spectrum": {"note": "Near and below the gap it includes the defect states that so fast a quench leaves.", "photon_energy_ev": [5.4, 5.9, 6.4, 6.9, 7.4, 7.9, 8.4, 8.9, 9.4], "epsilon_2": [0.0, 0.007, 0.041, 0.155, 0.46, 0.971, 1.759, 2.356, 2.729]}, "notes_on_the_results": {"remarks": ["Cell 4 gave no elastic constants. They came out unstable, which this method's noise can cause.", "HSE06's highest filled and lowest empty levels at Γ, which may be a defect's, lie 5.61, 5.83, 5.89, 5.80 eV apart in the cells. It puts the six levels on each side of the gap 1.18 eV further apart, on average, than r²SCAN does.", "Tauc's line is fitted to the cells' mean r²SCAN spectrum of independent electrons, raised by that much, where α is 30,000 to 200,000 cm⁻¹. α first reaches 10,000 cm⁻¹ at 6.60 eV and 100,000 cm⁻¹ at 7.50 eV.", "The cells' own indices are 1.695, 1.691, 1.711, 1.717, and those cells' mean density is 3.602 g/cm³."]}, "run_times": ["melt and quench on the learned potential PET-MAD-S 1.6 (with VASP's single points, to correct its pressure), 6 runs (98 atoms): 3,330 to 7,693 s each on 4 vCPUs (AMD EPYC, Intel Xeon).", "r²SCAN+rVV10 relaxation in VASP, 6 runs (98 atoms): 235 to 2,274 s each on 16 vCPUs (AMD EPYC, Intel Xeon).", "r²SCAN response to a field in VASP, 4 runs (98 atoms): 1,045 to 2,505 s each on 16 vCPUs (AMD EPYC).", "r²SCAN+rVV10 force constants in VASP, 4 runs (98 atoms): 456 to 819 s each on 16 vCPUs (AMD EPYC, Intel Xeon).", "r²SCAN+rVV10 elastic constants in VASP, 5 runs (98 atoms): 808 to 1,265 s each on 16 vCPUs (AMD EPYC, Intel Xeon).", "HSE06 levels in VASP, 4 runs (98 atoms): 163 to 235 s each on 16 vCPUs (AMD EPYC, Intel Xeon).", "r²SCAN optical spectrum in VASP, 4 runs (98 atoms): 600 to 787 s each on 16 vCPUs (AMD EPYC).", "r²SCAN+rVV10 elastic constants in VASP, with no result: 1,399 s on 16 vCPUs (AMD EPYC)."]}